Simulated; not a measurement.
{"formula": "SrFe2I8", "space_group": "C2/m", "property": "band gap", "method": {"name": "HSE06, without phonons or spin–orbit coupling, but for the values that name the coupling", "program": "dft", "known_error": "In our tests on 44 magnetic insulators of 3d metals, HSE06 missed the measured gap, mostly an edge of absorption, by 0.7 eV on average, and was usually too wide."}, "notes": ["Whether the gap is direct is judged in the zone of the magnetic cell, which is twice as large as the crystal's primitive cell and folds its bands.", "That is with the moments along c, and is only an estimate, since a magnet's band edges may be other states in the two methods.", "The remaining notes are on the crystal's structure and ground state.", "r²SCAN+U+rVV10 can choose the wrong magnetic order, or give one to a crystal that really has none."], "caution": "The crystal's structure or ground state is in some doubt; see the notes after the results.", "values": {"band_gap_eV": 2.14, "gap_type": "direct", "least_direct_gap_eV": 2.14, "band_gap_with_spin_orbit_eV": 2.05, "sizes_of_the_largest_moments_within_atomic_spheres_μB": {"Fe": 3.87, "I": 0.15}}, "structure": {"cell": {"a": 15.408, "b": 8.549, "c": 7.165, "beta": 94.79}, "sites": [["Sr", "2a", 0, 0, 0], ["Fe", "4i", 0.178, 0, 0.6293], ["I", "4i", 0.1817, 0, 0.2709], ["I", "4i", 0.3329, 0, 0.7695], ["I", "8j", 0.0938, 0.2444, 0.7308]], "relaxed_in": "r²SCAN+U+rVV10 (U = 2.5 eV on Fe)", "starting_structure": "a calculated one from the Alexandria database"}, "ground_state": {"method": "r²SCAN+U+rVV10", "program": "dft", "energy_above_hull_meV_per_atom": 89, "band_gap_eV": 1.38, "band_gap_with_spin_orbit_eV": 1.29, "magnetic_order": "antiferromagnetic"}, "notes_on_the_results": {"notes": ["The gap with spin–orbit coupling is HSE06's, less the 0.09 eV that the coupling takes from the gap in r²SCAN+U+rVV10 on this structure.", "The remaining notes are on the crystal's structure and ground state.", "The crystal's relaxation moved far from the starting structure."]}, "run_times": {"this_property": ["HSE06 single point with band energies (22 atoms, 8 k-points, bands at 6 k-points, spin-polarised): 82 s on 32 vCPUs (Intel Xeon)."]}}